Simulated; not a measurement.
{"formula": "Ca4Zn3Al", "space_group": "R-3m", "property": "electric field gradients and quadrupole couplings", "method": {"name": "r²SCAN", "program": "dft", "known_error": "In our tests on 74 crystals, 83 quadrupole couplings of various elements lay typically 10% from the measured ones, and within 25% four times in five, though small ones can be far off."}, "notes": ["The gradients are for atoms at rest. Vzz is the tensor's principal value of largest size. A coupling is the size of eQVzz/h, for the isotope's tabulated quadrupole moment Q (Stone, IAEA, INDC(NDS)-0833, 2021). A site's number counts its element's sites in the structure's order."], "caution": "Some of these results are doubtful; see the notes after them.", "values": {"sites": {"Ca1": {"Vzz_1e21_V_per_m2": 0.31, "asymmetry": 0.0, "isotope": "43Ca", "quadrupole_coupling_size_MHz": 0.303, "highest_NQR_line_MHz": 0.065}, "Ca2": {"Vzz_1e21_V_per_m2": -0.46, "asymmetry": 0.0, "isotope": "43Ca", "quadrupole_coupling_size_MHz": 0.457, "highest_NQR_line_MHz": 0.098}, "Zn1": {"Vzz_1e21_V_per_m2": -0.29, "asymmetry": 0.0, "isotope": "67Zn", "quadrupole_coupling_size_MHz": 0.868, "highest_NQR_line_MHz": 0.26}, "Zn2": {"Vzz_1e21_V_per_m2": -0.24, "asymmetry": 0.0, "isotope": "67Zn", "quadrupole_coupling_size_MHz": 0.721, "highest_NQR_line_MHz": 0.216}, "Al": {"Vzz_1e21_V_per_m2": -0.05, "asymmetry": 0.0, "Vzz_axis": "along c (towards a neighbouring Ca)", "isotope": "27Al", "quadrupole_coupling_size_MHz": 0.179, "highest_NQR_line_MHz": 0.054}}}, "structure": {"cell": {"a": 5.191, "c": 25.505}, "sites": [["Ca", "6c", 0, 0, 0.1234], ["Ca", "6c", 0, 0, 0.3737], ["Zn", "3a", 0, 0, 0], ["Zn", "6c", 0, 0, 0.2478], ["Al", "3b", 0, 0, 0.5]], "relaxed_in": "r²SCAN", "starting_structure": "a calculated one from the Alexandria database"}, "ground_state": {"method": "r²SCAN", "program": "dft", "energy_above_hull_meV_per_atom": 44, "magnetic_order": "none"}, "notes_on_the_results": {"notes": ["At Al, a coarser mesh of k-points changes the gradient by 18%.", "By Löwdin's projections, Al's p orbital along the axis of Vzz holds 0.97 electrons, and the two across it 0.96 each on average. These counts move charge from anions to cations, so they compare only between sites with like neighbours, and to about 0.03 electron. In our tests an imbalance of under 0.2 electron followed the gradient poorly.", "At Ca1, Ca2, Zn1 and Zn2, a coarser mesh of k-points may change the gradient by up to a quarter, or by 0.04 × 10²¹ V/m² where it is small."]}, "run_times": {"this_property": ["r²SCAN single point with electric field gradients (8 atoms, 2,048 k-points): 11 s on 16 vCPUs (AMD EPYC).", "r²SCAN single point with electric field gradients (8 atoms, 864 k-points): 18 s on 4 vCPUs (AMD EPYC).", "r²SCAN single point (8 atoms, 500 k-points): 19 s on 4 vCPUs (Intel Xeon).", "Together these used 5.4 vCPU-minutes."]}}